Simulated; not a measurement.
{"formula": "Ba3AlF9", "space_group": "Pnma", "property": "point defect", "of": {"defect": "Mg on Al's site"}, "method": {"name": "r²SCAN supercell at one k-point, searched from several starting structures in PBEsol, corrected for its size, and set against HSE06's band edges", "program": "VASP 6.6.1, with our DFT code for the band edges and the permittivity, and pydefect 0.10.1 for the correction", "known_error": "Twenty-four acceptors' levels were 0.26 eV from measured ones on average, and mostly too deep; formation energies were 0.5 eV off for Schottky and Frenkel pairs, nearly all in halides, and a like calculation of neutral oxygen vacancies was 0.8 eV off."}, "notes": ["Charges from +1 to −1 were calculated, in a supercell of 104 atoms whose images lie 11.1 Å apart. There, at one mean-value k-point, away from Γ, VASP relaxed eight defect structures with PBEsol, and then, with r²SCAN, the best at each charge that the defect held. A relaxation stops, often at its first step in the second functional, once it is predicted to gain under 4 meV more in the first or 8 meV in the second, and that gain is counted. One that runs out of steps may have up to 50 meV left. The size correction (after Kumagai and Oba) uses a static permittivity of 8 to 55 by axis.", "Only the nearest neighbours are listed, so longer bonds may be left out.", "The remaining notes are on the crystal's structure and ground state.", "The gap of a halide in r²SCAN is typically 25 to 35% too narrow, by our tests."], "caution": "Some of these results are doubtful; see the notes after them.", "values": {"stable_charges": null, "transition_levels": null, "formation_energy_with_fermi_level_at_valence_band_top_eV": null, "formation_energy_with_fermi_level_in_mid_gap_eV": null}, "structure": {"cell": {"a": 10.072, "b": 5.543, "c": 14.835}, "sites": [["Ba", "4c", 0.053, 0.25, 0.1015], ["Ba", "4c", 0.1699, 0.25, 0.5429], ["Ba", "4c", 0.2653, 0.25, 0.8202], ["Al", "4c", 0.4788, 0.25, 0.1682], ["F", "4c", 0.1381, 0.25, 0.275], ["F", "4c", 0.3281, 0.25, 0.1011], ["F", "4c", 0.3601, 0.25, 0.6523], ["F", "8d", 0.0458, 0.0179, 0.4071], ["F", "8d", 0.0812, 0.5192, 0.7413], ["F", "8d", 0.1491, 0.0032, 0.9567]], "relaxed_in": "r²SCAN", "starting_structure": "a measured one from the Crystallography Open Database"}, "ground_state": {"method": "r²SCAN", "program": "our DFT code", "energy_above_hull_meV_per_atom": 8, "magnetic_order": "none"}, "notes_on_the_results": {"notes": ["The band edges are HSE06's, by our DFT code, 8.9 eV apart. Aligned by the mean electrostatic potential, HSE06's valence-band top lies 1.06 eV below r²SCAN's, and its conduction-band bottom 0.29 eV above r²SCAN's, whose gap is 7.61 eV with the supercell's settings. Unless it is said below, a deep level stays put while those edges move, so its depth changes by that edge's shift.", "The defect's levels aren't settled, since at a charge of +1 a run didn't finish or didn't settle.", "The study goes on without counting those runs of the defect, so none of the numbers below is settled. That leaves no calculated state at a charge of +1, though one there may be stable. It may lie far lower, so any formation energy below may be far too high, and any charge beyond those that were calculated is a guess. As the Fermi level rises through the gap, the defect's charge goes from 0 to −1. (0/−1) lies 1.95 eV above the valence-band top and 7.00 eV below the conduction-band bottom: its hole traps itself on a pair of F that were 2.73 Å apart. That comes from the closed shell's own orbital, counted from the band edge, which avoids the self-interaction that spreads such a carrier. This level moves with that edge, so HSE06's shift is no part of its depth.", "At a charge of −1, it has 6 F at 1.93 to 1.98 Å, where Al had 6 F at 1.78 to 1.83 Å. At a charge of 0 the defect has the trapped hole. It is shared by two F, which close from 2.73 to 2.01 Å and hold 51% and 47% of its orbital.", "Formation energy, not settled: −2.01 eV with the Fermi level in mid-gap (0.52 eV at the valence-band top and −6.49 eV at the conduction-band bottom), under the conditions of growth that favour the defect most, with chemical potentials, counted from the elements at 0 K, of −9.39 eV for Mg and −12.82 eV for Al, in equilibrium with F₂ gas at 1000 K and 1 bar, solid BaF₂ from the Materials Project, solid Ba₃Al₂F₁₂ from the Materials Project and solid Ba₂Mg₃F₁₀ from the Materials Project. Where the energy is below zero, the defect would form until it had moved the Fermi level. These energies put the crystal 8 meV per atom above its competing phases of other formulas, which is within the functional's error, so it is taken as level with them, which narrows the chemical potentials' range or fixes them.", "At a charge of 0 the defect can capture an electron from the conduction-band bottom, which frees 7.00 eV. Its luminescence isn't settled, since its levels aren't, so these numbers are only for information. The atoms then move, by 5.3 amu^½ Å in mass-weighted distance, and give 2.65 eV to phonons, so the emission peaks at 4.35 eV. Of that relaxation, 0.63 eV is the correction for the cell's size, mostly for the ions' polarisation beyond it. The motion and its forces are only those within the cell. By the forces that set off that motion, the phonons' mean energy is 52 meV, and so the Huang–Rhys factor is 51. That makes the band 0.87 eV wide at half its height in the cold, and 1.00 eV at 300 K. The two states' parabolas cross 1.8 eV up, which is the classical barrier to capture without light. Any error in HSE06's gap passes into these energies.", "At a charge of +1 at least one starting structure didn't settle, or rearranged the whole cell, and is left out."]}, "run_times": {"this_property": ["Our DFT code, r²SCAN single point (52 atoms, 12 k-points): 26 s on 4 vCPUs (AMD EPYC).", "Our DFT code, HSE06 single point (52 atoms, 8 k-points): 2.5 min on 32 vCPUs (AMD EPYC).", "Our DFT code, r²SCAN single point with band energies (52 atoms, 30 k-points, bands at 4 k-points): 21 s on 16 vCPUs (AMD EPYC).", "Our DFT code, r²SCAN DFPT Γ-point phonons, permittivity and Born charges with their ground state (52 atoms, 12 k-points, further k-points of its own for the field's response): 3.6 min on 16 vCPUs (AMD EPYC).", "pydefect, finite-size charge corrections, 13 runs: 2 to 5 s each on 4 vCPUs (AMD EPYC), summing to 39 s.", "Its runs, timed or not, include those on the perfect crystal, and any on an element, but not those behind its hull of competing phases."]}}